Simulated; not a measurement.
{"formula": "CaCo9Si4", "space_group": "I4/mcm", "property": "magnetic ground state among collinear orders", "method": {"name": "r²SCAN", "program": "dft", "known_error": "On metals of V to Ni other than oxides and halides in our tests, it told rightly whether a magnet has a net moment or is an antiferromagnet in 82 of 96, made strong magnets' net moments 14% too large on average, and gave moments to 13 of 22 that have no magnetic order. Its competing phases and elements may have used any of our builds. Put on one zero, their energies agreed within 0.13 meV per atom in nine of ten, but about one magnetic run in fifty ended in another state."}, "notes": ["The moments are spins alone, and a site's is that within a sphere whose radius is about 0.4 of its atom's shortest bond.", "A label such as Co1 counts that element's sites, in the structure's order.", "The polarisation is averaged over about 0.1 eV.", "Moments that are too large can reverse the polarisation's sign, as they do in iron.", "r²SCAN puts the magnetic metals Cr, Fe and Co too low in energy beside many of their compounds, so one that has been made can seem unstable, most of all where that element is among its competing phases.", "In our tests r²SCAN made most magnetic metals' net moments too large, a few by over half. A weak moment can be several times too large, and even a large one may not be real."], "caution": "Some of these results are doubtful; see the notes after them.", "structure": {"cell": {"a": 7.643, "c": 11.574}, "sites": [["Ca", "4a", 0, 0, 0.25], ["Co", "4d", 0, 0.5, 0], ["Co", "16k", 0.0688, 0.1962, 0], ["Co", "16l", 0.1296, 0.6296, 0.3199], ["Si", "16l", 0.1667, 0.6667, 0.1251]], "relaxed_in": "r²SCAN", "starting_structure": "a calculated one from the Alexandria database"}, "values": {"magnetic_order": "ferromagnetic", "kind_of_order_is_decided_in_this_method": true, "net_moment_μB_per_formula_unit": 9.19, "magnetisation_T": 0.63, "site_moments_μB": {"Ca": -0.06, "Co1": 1.06, "Co2": 1.63, "Co3": 0.72, "Si": -0.05}, "spin_polarisation_at_fermi_level_percent": 27, "list_of_orders": [{"order": "parallel spins", "energy_meV_per_magnetic_atom": 0}, {"order": "spins opposed in none of the Co2–Co2 pairs at 2.25 Å, none of the Co1–Co2 pairs at 2.38 Å, none of the Co1–Co3 pairs at 2.51 Å and half of the Co3–Co3 pairs at 2.56 Å", "energy_meV_per_magnetic_atom": 7.9}, {"order": "spins opposed in none of the Co2–Co2 pairs at 2.25 Å, none of the Co1–Co2 pairs at 2.38 Å, none of the Co1–Co3 pairs at 2.51 Å and all of the Co3–Co3 pairs at 2.56 Å", "energy_meV_per_magnetic_atom": 21}, {"order": "spins opposed in all of the Co2–Co2 pairs at 2.25 Å, none of the Co1–Co2 pairs at 2.38 Å, none of the Co1–Co3 pairs at 2.51 Å and none of the Co3–Co3 pairs at 2.56 Å", "energy_meV_per_magnetic_atom": 114}]}, "ground_state": {"method": "r²SCAN", "program": "dft", "energy_above_hull_meV_per_atom": 10}, "notes_on_the_results": {"notes": ["By their coarse meshes of k-points, the list's energies can be several meV off.", "This is the lowest state found from 20 collinear starts. The list's distances and energies, per Co, are from rougher runs with fewer k-points, on the structure relaxed from parallel spins. With the two compared states relaxed and with the full k-points, the best other state of short period (spins opposed in none of the Co2–Co2 pairs at 2.25 Å, none of Co1–Co2 at 2.38 Å, none of Co1–Co3 at 2.51 Å and all of Co3–Co3 at 2.56 Å) lies 19.1 meV per Co higher. An order that turns over less often, as with two layers up and two down, or unevenly, as with one spin in four, lies closer to parallel spins, at +7.3 meV per Co with the full k-points, but isn't counted as the best other state. The list leaves out further states, from +21 up."]}}